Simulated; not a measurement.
{"series": "Exchange of hydroxide, oxide or water for HNO₂, to give M(IV) with 1 × nitrite, at a net charge of 0", "what_changes": "the element M", "about": "These values are gathered from the members' own records, and the series may have further members that aren't given here. A pair of members is compared in the methods that have both. The methods disagree on it if two put it in opposite orders, each by more than any stated margin, and it's otherwise too close to tell if one is within that margin. Signs are counted likewise. A percentage is null where the mean size is within the margin. Agreement between methods doesn't show that they're right.", "quantities": [{"quantity": "log₁₀ K of exchange, with 12 outer waters", "methods_and_checks": ["Single points in def2-TZVPD and SMD water, with any CCSD(T) in a local approximation (DLPNO) and near its basis limit, on B3LYP-D4's structures and vibrations of the lowest forms that a learned potential proposed, at 25 °C. Any CCSD(T) has ωB97M-V's outer waters. All methods share their arrangements, which scatter by about 6 kJ/mol a solute, so small differences between members may be chance. We found too few measured constants of this sort to check it. As a rough guide, this is the check of our binding constants. Against 553 binding constants that were measured, or follow from measured constants, ωB97M-V's values with 12 outer waters were 2.5 powers of ten off on average (50% of their mean size), with a mean error of +1.8.", {"for": ["Ti"], "about": "The local approximation can err more for a metal's oxo ions than for other species. On seven such reactions it was within 0.04 eV of canonical CCSD(T) for four, and off by 1.0, 2.2 and 2.3 powers of ten for the rest, the last being for HMnO₄'s pKa with no outer waters, which it puts at −2.0 against the canonical −4.3 (about 50% off)."}], "members": [{"member": "Ti", "note": "[Ti(OH)₄(H₂O)₂] + HNO₂ ⇌ [Ti(NO₂)(OH)₃(H₂O)] + 2 H₂O.", "ωB97M-V": 5.4, "PBE0-D3(BJ)": 6.4, "r²SCAN-D4": 5.5, "CCSD(T)": 6.1}, {"member": "Zr", "note": "[Zr(OH)₄(H₂O)₂] + HNO₂ ⇌ [Zr(NO₂)(OH)₃(H₂O)₂] + H₂O.", "ωB97M-V": 4.5, "PBE0-D3(BJ)": 3.8, "r²SCAN-D4": 3.3, "CCSD(T)": 4.0}, {"member": "Hf", "note": "[Hf(OH)₄(H₂O)₂] + HNO₂ ⇌ [Hf(NO₂)(OH)₃(H₂O)₃].", "ωB97M-V": 2.2, "PBE0-D3(BJ)": 0.1, "r²SCAN-D4": 1.9}], "agreement": {"margin": 0.5, "all methods": {"on_each_member's_sign": {"agree": 2, "disagree": 0, "too_close_to_tell": 1}, "on_each_pair's_order": {"agree": 3, "disagree": 0}}, "PBE0-D3(BJ) against ωB97M-V": {"on_each_member's_sign": {"agree": 2, "disagree": 0, "too_close_to_tell": 1}, "on_each_pair's_order": {"agree": 3, "disagree": 0}, "mean_difference": -0.6, "mean_absolute_difference_as_percent_of_the_mean_size": 31.4, "mean_absolute_difference_in_changes_between_members_as_percent_of_their_mean_size": 96.9}, "r²SCAN-D4 against ωB97M-V": {"on_each_member's_sign": {"agree": 3, "disagree": 0}, "on_each_pair's_order": {"agree": 3, "disagree": 0}, "mean_difference": -0.467, "mean_absolute_difference_as_percent_of_the_mean_size": 13.2, "mean_absolute_difference_in_changes_between_members_as_percent_of_their_mean_size": 40.6}, "CCSD(T) against ωB97M-V": {"on_each_member's_sign": {"agree": 2, "disagree": 0}, "on_each_pair's_order": {"agree": 1, "disagree": 0}, "mean_difference": 0.1, "mean_absolute_difference_as_percent_of_the_mean_size": 12.1, "mean_absolute_difference_in_changes_between_members_as_percent_of_their_mean_size": 133.3}}}, {"quantity": "log₁₀ K of exchange, with no outer waters", "methods_and_checks": ["Single points in def2-TZVPD and SMD water, with any CCSD(T) in a local approximation (DLPNO) and near its basis limit, on B3LYP-D4's structures and vibrations of the lowest forms that a learned potential proposed, at 25 °C. Each species' form was chosen by ωB97M-V, allowing for outer waters, and so needn't be its lowest without them, or in another method. We found too few measured constants of this sort to check it. As a rough guide, this is the check of our binding constants. Against 553 binding constants that were measured, or follow from measured constants, ωB97M-V's values with no outer waters were 9.3 powers of ten off on average (185% of their mean size), with a mean error of +9.3.", {"for": ["Ti"], "about": "The local approximation can err more for a metal's oxo ions than for other species. On seven such reactions it was within 0.04 eV of canonical CCSD(T) for four, and off by 1.0, 2.2 and 2.3 powers of ten for the rest, the last being for HMnO₄'s pKa with no outer waters, which it puts at −2.0 against the canonical −4.3 (about 50% off)."}], "members": [{"member": "Ti", "note": "[Ti(OH)₄(H₂O)₂] + HNO₂ ⇌ [Ti(NO₂)(OH)₃(H₂O)] + 2 H₂O.", "ωB97M-V": 6.1, "PBE0-D3(BJ)": 6.5, "r²SCAN-D4": 5.8, "LC-ωPBE-D3(BJ)": 7.2, "CCSD(T)": 6.8}, {"member": "Zr", "note": "[Zr(OH)₄(H₂O)₂] + HNO₂ ⇌ [Zr(NO₂)(OH)₃(H₂O)₂] + H₂O.", "ωB97M-V": 4.0, "PBE0-D3(BJ)": 5.0, "r²SCAN-D4": 4.5, "LC-ωPBE-D3(BJ)": 4.6, "CCSD(T)": 3.4}, {"member": "Hf", "note": "[Hf(OH)₄(H₂O)₂] + HNO₂ ⇌ [Hf(NO₂)(OH)₃(H₂O)₂] + H₂O.", "ωB97M-V": 5.0, "PBE0-D3(BJ)": 5.8, "r²SCAN-D4": 5.3, "LC-ωPBE-D3(BJ)": 5.4, "CCSD(T)": 4.1}], "agreement": {"margin": 0.5, "all methods": {"on_each_member's_sign": {"agree": 3, "disagree": 0}, "on_each_pair's_order": {"agree": 2, "disagree": 0, "too_close_to_tell": 1}}, "PBE0-D3(BJ) against ωB97M-V": {"on_each_member's_sign": {"agree": 3, "disagree": 0}, "on_each_pair's_order": {"agree": 3, "disagree": 0}, "mean_difference": 0.733, "mean_absolute_difference_as_percent_of_the_mean_size": 14.6, "mean_absolute_difference_in_changes_between_members_as_percent_of_their_mean_size": 28.6}, "r²SCAN-D4 against ωB97M-V": {"on_each_member's_sign": {"agree": 3, "disagree": 0}, "on_each_pair's_order": {"agree": 2, "disagree": 0, "too_close_to_tell": 1}, "mean_difference": 0.167, "mean_absolute_difference_as_percent_of_the_mean_size": 7.3, "mean_absolute_difference_in_changes_between_members_as_percent_of_their_mean_size": 38.1}, "LC-ωPBE-D3(BJ) against ωB97M-V": {"on_each_member's_sign": {"agree": 3, "disagree": 0}, "on_each_pair's_order": {"agree": 3, "disagree": 0}, "mean_difference": 0.7, "mean_absolute_difference_as_percent_of_the_mean_size": 13.9, "mean_absolute_difference_in_changes_between_members_as_percent_of_their_mean_size": 33.3}, "CCSD(T) against ωB97M-V": {"on_each_member's_sign": {"agree": 3, "disagree": 0}, "on_each_pair's_order": {"agree": 3, "disagree": 0}, "mean_difference": -0.267, "mean_absolute_difference_as_percent_of_the_mean_size": 14.6, "mean_absolute_difference_in_changes_between_members_as_percent_of_their_mean_size": 76.2}}}, {"quantity": "the product's shortest bond from the centre to that ligand, in Å", "methods_and_checks": ["B3LYP-D4 in C-PCM water, with no outer waters. Each species' form was chosen by ωB97M-V, allowing for outer waters, and so needn't be its lowest without them, or in another method."], "members": [{"member": "Ti", "note": "In [Ti(NO₂)(OH)₃(H₂O)].", "B3LYP-D4": 2.232}, {"member": "Zr", "note": "In [Zr(NO₂)(OH)₃(H₂O)₂].", "B3LYP-D4": 2.296}, {"member": "Hf", "note": "In [Hf(NO₂)(OH)₃(H₂O)₂].", "B3LYP-D4": 2.28}]}]}